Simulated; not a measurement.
{"formula": "NiP4O12", "space_group": "C2/c", "property": "band gap and magnetic moments under pressure", "method": {"name": "r²SCAN+U (U = 2.4 eV on Ni), from cells of slightly less and more volume with the shape and atoms relaxed, at 0 K", "program": "dft", "known_error": "In our tests of r²SCAN on nine mostly stiff crystals without moments, the gap's dE/d ln V was on average 1.0 eV from the measured one and its dE/dP 7 meV per GPa, though a soft crystal's error per GPa can be many times that, and those tests say nothing of a magnet's slopes."}, "notes": ["The remaining notes are on the crystal's structure and ground state.", "In our tests on oxides, the gap in r²SCAN with a U missed measured ones by 0.5 eV on average, and was about as often too wide as too narrow.", "r²SCAN+U can choose the wrong magnetic order, or give one to a crystal that really has none."], "caution": "Some of these results are doubtful; see the notes after them.", "structure": {"cell": {"a": 12.362, "b": 7.676, "c": 10.018, "beta": 116.48}, "sites": [["Ni", "4c", 0.25, 0.25, 0], ["P", "8f", 0.0111, 0.2497, 0.0159], ["P", "8f", 0.1812, 0.0133, 0.6861], ["O", "8f", -0.0029, 0.4177, 0.411], ["O", "8f", 0.0675, 0.1119, 0.1505], ["O", "8f", 0.0787, 0.2366, 0.9235], ["O", "8f", 0.1216, 0.1781, 0.5793], ["O", "8f", 0.2356, 0.0664, 0.8437], ["O", "8f", 0.232, 0.4282, 0.8617]], "relaxed_in": "r²SCAN+U (U = 2.4 eV on Ni)", "starting_structure": "a calculated one from the Materials Project"}, "values": {"gap_slope_with_pressure_meV_per_GPa": 59.3, "gap_slope_with_log_volume_eV": -2.03, "least_direct_gap_slope_with_log_volume_eV": null, "log_moment_slope_with_log_volume": 0.86, "hydrostatic_bulk_modulus_GPa": 34.3}, "ground_state": {"method": "r²SCAN+U", "program": "dft", "energy_above_hull_meV_per_atom": 122, "band_gap_eV": 0.89, "magnetic_order": "ferromagnetic"}, "notes_on_the_results": {"notes": ["With 2% less and more volume (steps of 0.02 in ln V), and the shape and atoms relaxed, in the same magnetic order, the pressure changes by +0.71 and −0.66 GPa, which is a bulk modulus of 34.3 GPa. Each 1% of volume changes a by 0.64%, b by −0.10% and c by 0.33%, and the angles too.", "The r²SCAN+U gap changes by +38 meV when squeezed and by −43 meV when stretched, so dE/d ln V is −2.03 eV and dE/dP is 59.3 meV per GPa.", "The least direct gap changes by +23 meV when squeezed and by −31 meV when stretched. Those make no single slope. The squeezed side alone gives a dE/d ln V of −1.14 eV and the stretched side −1.55, and neither counts as a result.", "The integral of the spin density's size, which is 0.16 μB per atom, changes by −1.60% when squeezed and by +1.83% when stretched, so d ln m/d ln V is 0.86. The net moment doesn't change."]}, "run_times": {"this_property": ["r²SCAN+U relaxation in a fixed cell, 7 runs (34 atoms, 100 k-points, spin-polarised): from 68 s (2 steps) to 4.8 min (7 steps) on 16 vCPUs (Intel Xeon), summing to 20 min.", "r²SCAN+U single point with band energies, 3 runs (34 atoms, 100 k-points, spin-polarised): from 50 s to 99 s (both of those: bands at 41 k-points) on 16 vCPUs (Intel Xeon), summing to 3.4 min.", "Together these used 6.3 vCPU-hours."]}}